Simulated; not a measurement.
{"series": "dissociative adsorption, as the face changes (reaction: GeH₃SiH₃(g) → GeH₂SiH₃* + H*; crystal: Si; cover of the other sites: H)", "what_changes": "the face", "about": "These values are gathered from the members' own records, and the series may have further members that aren't given here. A pair of members is compared in the methods that have both. The methods disagree on it if two put it in opposite orders, each by more than any stated margin, and it's otherwise too close to tell if one is within that margin. Signs are counted likewise. A percentage is null where the mean size is within the margin. Agreement between methods doesn't show that they're right.", "quantities": [{"quantity": "the barrier from the lowest earlier minimum on the surface to the saddle, in eV", "methods_and_checks": ["Plane-wave PAW DFT on slabs in VASP 6.6.1, with no zero-point terms. A learned potential proposed the structures, r²SCAN+rVV10 converged them, and any other method is a single point on those. This sort of step missed our check against measurements. Against 3 measured activation energies of hydrides' and HCl's sticking on Si(001) and Ge(001), with zero-point terms added and the lowest of our mechanisms for each, r²SCAN+rVV10 was off by 0.33 eV on average (98% of their mean size), and too low in each. On the same structures the error was 0.26 eV (77%) in HSE06-D3(BJ), 0.21 eV (62%) in rev-vdW-DF2, 0.19 eV (57%) in RPBE. An apparent activation energy of sticking is only a rough measure of the saddle's energy from the gas. These checks, and any counts of repeated searches, are from calculations in our DFT code, another code. On our DFT code's structures for 81 cases, VASP's barriers and energies differed from that code's by a mean 0.016 eV in r²SCAN+rVV10 (1.4% of their mean size), by 0.009 eV or less in HSE06-D3(BJ) and RPBE (under 1%), and by 0.031 eV in rev-vdW-DF2 (3%). In the 38 quickest of 64 cases that were repeated whole, r²SCAN+rVV10's values differed by a median 0.013 eV (1%). But three of those searches ended with another path or site, and had values up to fourfold, or 1.5 eV, apart. RPBE has no dispersion term, so can put a state that dispersion binds, as it does a large adsorbed molecule, far too high. The methods' agreement is therefore also counted without it. A value “on a cluster” is a hybrid's on the slab, corrected to the named method on a cluster that is cut from it, and so isn't independent of that hybrid's."], "members": [{"member": "(001)-2×1, at the two atoms of one dimer (bare Si and bare Si)", "r²SCAN+rVV10": 0.21, "HSE06-D3(BJ)": 0.21, "rev-vdW-DF2": 0.23, "RPBE": 0.21, "ωB97M-V on a cluster": 0.32}, {"member": "(110), at two bonded surface atoms (bare Si and bare Si)", "r²SCAN+rVV10": 0.37, "CCSD(T) on a cluster": 0.43, "HSE06-D3(BJ)": 0.36, "rev-vdW-DF2": 0.38, "RPBE": 0.34, "ωB97M-V on a cluster": 0.44}], "agreement": {"margin": 0.03, "all methods but RPBE and ωB97M-V on a cluster and CCSD(T) on a cluster": {"on_each_member's_sign": {"agree": 2, "disagree": 0}, "on_each_pair's_order": {"agree": 1, "disagree": 0}}, "all methods": {"on_each_member's_sign": {"agree": 2, "disagree": 0}, "on_each_pair's_order": {"agree": 1, "disagree": 0}}, "HSE06-D3(BJ) against r²SCAN+rVV10": {"on_each_member's_sign": {"agree": 2, "disagree": 0}, "on_each_pair's_order": {"agree": 1, "disagree": 0}, "mean_difference": -0.005, "mean_absolute_difference_as_percent_of_the_mean_size": 1.7, "mean_absolute_difference_in_changes_between_members_as_percent_of_their_mean_size": 6.3}, "rev-vdW-DF2 against r²SCAN+rVV10": {"on_each_member's_sign": {"agree": 2, "disagree": 0}, "on_each_pair's_order": {"agree": 1, "disagree": 0}, "mean_difference": 0.015, "mean_absolute_difference_as_percent_of_the_mean_size": 5.2, "mean_absolute_difference_in_changes_between_members_as_percent_of_their_mean_size": 6.3}, "RPBE against r²SCAN+rVV10": {"on_each_member's_sign": {"agree": 2, "disagree": 0}, "on_each_pair's_order": {"agree": 1, "disagree": 0}, "mean_difference": -0.015, "mean_absolute_difference_as_percent_of_the_mean_size": 5.2, "mean_absolute_difference_in_changes_between_members_as_percent_of_their_mean_size": 18.7}, "ωB97M-V on a cluster against r²SCAN+rVV10": {"on_each_member's_sign": {"agree": 2, "disagree": 0}, "on_each_pair's_order": {"agree": 1, "disagree": 0}, "mean_difference": 0.09, "mean_absolute_difference_as_percent_of_the_mean_size": 31.0, "mean_absolute_difference_in_changes_between_members_as_percent_of_their_mean_size": 25.0}}}, {"quantity": "the largest rise on the whole way from the reactants to the products, any desorption included, in eV", "methods_and_checks": ["Plane-wave PAW DFT on slabs in VASP 6.6.1, with no zero-point terms. A learned potential proposed the structures, r²SCAN+rVV10 converged them, and any other method is a single point on those. This sort of step missed our check against measurements. Against 3 measured activation energies of hydrides' and HCl's sticking on Si(001) and Ge(001), with zero-point terms added and the lowest of our mechanisms for each, r²SCAN+rVV10 was off by 0.33 eV on average (98% of their mean size), and too low in each. On the same structures the error was 0.26 eV (77%) in HSE06-D3(BJ), 0.21 eV (62%) in rev-vdW-DF2, 0.19 eV (57%) in RPBE. An apparent activation energy of sticking is only a rough measure of the saddle's energy from the gas. These checks, and any counts of repeated searches, are from calculations in our DFT code, another code. On our DFT code's structures for 81 cases, VASP's barriers and energies differed from that code's by a mean 0.016 eV in r²SCAN+rVV10 (1.4% of their mean size), by 0.009 eV or less in HSE06-D3(BJ) and RPBE (under 1%), and by 0.031 eV in rev-vdW-DF2 (3%). In the 38 quickest of 64 cases that were repeated whole, r²SCAN+rVV10's values differed by a median 0.013 eV (1%). But three of those searches ended with another path or site, and had values up to fourfold, or 1.5 eV, apart. RPBE has no dispersion term, so can put a state that dispersion binds, as it does a large adsorbed molecule, far too high. The methods' agreement is therefore also counted without it. A value “on a cluster” is a hybrid's on the slab, corrected to the named method on a cluster that is cut from it, and so isn't independent of that hybrid's."], "members": [{"member": "(001)-2×1, at the two atoms of one dimer (bare Si and bare Si)", "r²SCAN+rVV10": 0.21, "HSE06-D3(BJ)": 0.21, "rev-vdW-DF2": 0.23, "RPBE": 0.29, "ωB97M-V on a cluster": 0.32}, {"member": "(110), at two bonded surface atoms (bare Si and bare Si)", "r²SCAN+rVV10": 0.37, "CCSD(T) on a cluster": 0.43, "HSE06-D3(BJ)": 0.36, "rev-vdW-DF2": 0.38, "RPBE": 0.46, "ωB97M-V on a cluster": 0.44}], "agreement": {"margin": 0.03, "all methods but RPBE and ωB97M-V on a cluster and CCSD(T) on a cluster": {"on_each_member's_sign": {"agree": 2, "disagree": 0}, "on_each_pair's_order": {"agree": 1, "disagree": 0}}, "all methods": {"on_each_member's_sign": {"agree": 2, "disagree": 0}, "on_each_pair's_order": {"agree": 1, "disagree": 0}}, "HSE06-D3(BJ) against r²SCAN+rVV10": {"on_each_member's_sign": {"agree": 2, "disagree": 0}, "on_each_pair's_order": {"agree": 1, "disagree": 0}, "mean_difference": -0.005, "mean_absolute_difference_as_percent_of_the_mean_size": 1.7, "mean_absolute_difference_in_changes_between_members_as_percent_of_their_mean_size": 6.3}, "rev-vdW-DF2 against r²SCAN+rVV10": {"on_each_member's_sign": {"agree": 2, "disagree": 0}, "on_each_pair's_order": {"agree": 1, "disagree": 0}, "mean_difference": 0.015, "mean_absolute_difference_as_percent_of_the_mean_size": 5.2, "mean_absolute_difference_in_changes_between_members_as_percent_of_their_mean_size": 6.3}, "RPBE against r²SCAN+rVV10": {"on_each_member's_sign": {"agree": 2, "disagree": 0}, "on_each_pair's_order": {"agree": 1, "disagree": 0}, "mean_difference": 0.085, "mean_absolute_difference_as_percent_of_the_mean_size": 29.3, "mean_absolute_difference_in_changes_between_members_as_percent_of_their_mean_size": 6.3}, "ωB97M-V on a cluster against r²SCAN+rVV10": {"on_each_member's_sign": {"agree": 2, "disagree": 0}, "on_each_pair's_order": {"agree": 1, "disagree": 0}, "mean_difference": 0.09, "mean_absolute_difference_as_percent_of_the_mean_size": 31.0, "mean_absolute_difference_in_changes_between_members_as_percent_of_their_mean_size": 25.0}}}, {"quantity": "the saddle's energy from the gas, in eV", "methods_and_checks": ["Plane-wave PAW DFT on slabs in VASP 6.6.1, with no zero-point terms. A learned potential proposed the structures, r²SCAN+rVV10 converged them, and any other method is a single point on those. This sort of step missed our check against measurements. Against 3 measured activation energies of hydrides' and HCl's sticking on Si(001) and Ge(001), with zero-point terms added and the lowest of our mechanisms for each, r²SCAN+rVV10 was off by 0.33 eV on average (98% of their mean size), and too low in each. On the same structures the error was 0.26 eV (77%) in HSE06-D3(BJ), 0.21 eV (62%) in rev-vdW-DF2, 0.19 eV (57%) in RPBE. An apparent activation energy of sticking is only a rough measure of the saddle's energy from the gas. These checks, and any counts of repeated searches, are from calculations in our DFT code, another code. On our DFT code's structures for 81 cases, VASP's barriers and energies differed from that code's by a mean 0.016 eV in r²SCAN+rVV10 (1.4% of their mean size), by 0.009 eV or less in HSE06-D3(BJ) and RPBE (under 1%), and by 0.031 eV in rev-vdW-DF2 (3%). In the 38 quickest of 64 cases that were repeated whole, r²SCAN+rVV10's values differed by a median 0.013 eV (1%). But three of those searches ended with another path or site, and had values up to fourfold, or 1.5 eV, apart. RPBE has no dispersion term, so can put a state that dispersion binds, as it does a large adsorbed molecule, far too high. The methods' agreement is therefore also counted without it. A value “on a cluster” is a hybrid's on the slab, corrected to the named method on a cluster that is cut from it, and so isn't independent of that hybrid's."], "members": [{"member": "(001)-2×1, at the two atoms of one dimer (bare Si and bare Si)", "r²SCAN+rVV10": -0.31, "HSE06-D3(BJ)": -0.47, "rev-vdW-DF2": -0.27, "RPBE": 0.29, "ωB97M-V on a cluster": -0.28}, {"member": "(110), at two bonded surface atoms (bare Si and bare Si)", "r²SCAN+rVV10": -0.2, "CCSD(T) on a cluster": -0.08, "HSE06-D3(BJ)": -0.33, "rev-vdW-DF2": -0.16, "RPBE": 0.46, "ωB97M-V on a cluster": -0.15}], "agreement": {"margin": 0.03, "all methods but RPBE and ωB97M-V on a cluster and CCSD(T) on a cluster": {"on_each_member's_sign": {"agree": 2, "disagree": 0}, "on_each_pair's_order": {"agree": 1, "disagree": 0}}, "all methods": {"on_each_member's_sign": {"agree": 0, "disagree": 2}, "on_each_pair's_order": {"agree": 1, "disagree": 0}}, "HSE06-D3(BJ) against r²SCAN+rVV10": {"on_each_member's_sign": {"agree": 2, "disagree": 0}, "on_each_pair's_order": {"agree": 1, "disagree": 0}, "mean_difference": -0.145, "mean_absolute_difference_as_percent_of_the_mean_size": 56.9, "mean_absolute_difference_in_changes_between_members_as_percent_of_their_mean_size": 27.3}, "rev-vdW-DF2 against r²SCAN+rVV10": {"on_each_member's_sign": {"agree": 2, "disagree": 0}, "on_each_pair's_order": {"agree": 1, "disagree": 0}, "mean_difference": 0.04, "mean_absolute_difference_as_percent_of_the_mean_size": 15.7, "mean_absolute_difference_in_changes_between_members_as_percent_of_their_mean_size": 0.0}, "RPBE against r²SCAN+rVV10": {"on_each_member's_sign": {"agree": 0, "disagree": 2}, "on_each_pair's_order": {"agree": 1, "disagree": 0}, "mean_difference": 0.63, "mean_absolute_difference_as_percent_of_the_mean_size": 247.1, "mean_absolute_difference_in_changes_between_members_as_percent_of_their_mean_size": 54.5}, "ωB97M-V on a cluster against r²SCAN+rVV10": {"on_each_member's_sign": {"agree": 2, "disagree": 0}, "on_each_pair's_order": {"agree": 1, "disagree": 0}, "mean_difference": 0.04, "mean_absolute_difference_as_percent_of_the_mean_size": 15.7, "mean_absolute_difference_in_changes_between_members_as_percent_of_their_mean_size": 18.2}}}, {"quantity": "the adsorption energy, in eV", "methods_and_checks": ["Plane-wave PAW DFT on slabs in VASP 6.6.1, with no zero-point terms. A learned potential proposed the structures, r²SCAN+rVV10 converged them, and any other method is a single point on those. This sort of step missed our check against measurements. Against 3 measured activation energies of hydrides' and HCl's sticking on Si(001) and Ge(001), with zero-point terms added and the lowest of our mechanisms for each, r²SCAN+rVV10 was off by 0.33 eV on average (98% of their mean size), and too low in each. On the same structures the error was 0.26 eV (77%) in HSE06-D3(BJ), 0.21 eV (62%) in rev-vdW-DF2, 0.19 eV (57%) in RPBE. An apparent activation energy of sticking is only a rough measure of the saddle's energy from the gas. These checks, and any counts of repeated searches, are from calculations in our DFT code, another code. On our DFT code's structures for 81 cases, VASP's barriers and energies differed from that code's by a mean 0.016 eV in r²SCAN+rVV10 (1.4% of their mean size), by 0.009 eV or less in HSE06-D3(BJ) and RPBE (under 1%), and by 0.031 eV in rev-vdW-DF2 (3%). In the 38 quickest of 64 cases that were repeated whole, r²SCAN+rVV10's values differed by a median 0.013 eV (1%). But three of those searches ended with another path or site, and had values up to fourfold, or 1.5 eV, apart. RPBE has no dispersion term, so can put a state that dispersion binds, as it does a large adsorbed molecule, far too high. The methods' agreement is therefore also counted without it. A value “on a cluster” is a hybrid's on the slab, corrected to the named method on a cluster that is cut from it, and so isn't independent of that hybrid's."], "members": [{"member": "(001)-2×1, at the two atoms of one dimer (bare Si and bare Si)", "r²SCAN+rVV10": -0.52, "HSE06-D3(BJ)": -0.67, "rev-vdW-DF2": -0.51, "RPBE": 0.08, "ωB97M-V on a cluster": -0.6}, {"member": "(110), at two bonded surface atoms (bare Si and bare Si)", "r²SCAN+rVV10": -0.56, "CCSD(T) on a cluster": -0.52, "HSE06-D3(BJ)": -0.69, "rev-vdW-DF2": -0.55, "RPBE": 0.12, "ωB97M-V on a cluster": -0.6}], "agreement": {"margin": 0.03, "all methods but RPBE and ωB97M-V on a cluster and CCSD(T) on a cluster": {"on_each_member's_sign": {"agree": 2, "disagree": 0}, "on_each_pair's_order": {"agree": 0, "disagree": 0, "too_close_to_tell": 1}}, "all methods": {"on_each_member's_sign": {"agree": 0, "disagree": 2}, "on_each_pair's_order": {"agree": 0, "disagree": 1}}, "HSE06-D3(BJ) against r²SCAN+rVV10": {"on_each_member's_sign": {"agree": 2, "disagree": 0}, "on_each_pair's_order": {"agree": 0, "disagree": 0, "too_close_to_tell": 1}, "mean_difference": -0.14, "mean_absolute_difference_as_percent_of_the_mean_size": 25.9, "mean_absolute_difference_in_changes_between_members_as_percent_of_their_mean_size": 50.0}, "rev-vdW-DF2 against r²SCAN+rVV10": {"on_each_member's_sign": {"agree": 2, "disagree": 0}, "on_each_pair's_order": {"agree": 1, "disagree": 0}, "mean_difference": 0.01, "mean_absolute_difference_as_percent_of_the_mean_size": 1.9, "mean_absolute_difference_in_changes_between_members_as_percent_of_their_mean_size": 0.0}, "RPBE against r²SCAN+rVV10": {"on_each_member's_sign": {"agree": 0, "disagree": 2}, "on_each_pair's_order": {"agree": 0, "disagree": 1}, "mean_difference": 0.64, "mean_absolute_difference_as_percent_of_the_mean_size": 118.5, "mean_absolute_difference_in_changes_between_members_as_percent_of_their_mean_size": 200.0}, "ωB97M-V on a cluster against r²SCAN+rVV10": {"on_each_member's_sign": {"agree": 2, "disagree": 0}, "on_each_pair's_order": {"agree": 0, "disagree": 0, "too_close_to_tell": 1}, "mean_difference": -0.06, "mean_absolute_difference_as_percent_of_the_mean_size": 11.1, "mean_absolute_difference_in_changes_between_members_as_percent_of_their_mean_size": 100.0}}}, {"quantity": "the reaction energy, in eV", "methods_and_checks": ["Plane-wave PAW DFT on slabs in VASP 6.6.1, with no zero-point terms. A learned potential proposed the structures, r²SCAN+rVV10 converged them, and any other method is a single point on those. This sort of step missed our check against measurements. Against 3 measured activation energies of hydrides' and HCl's sticking on Si(001) and Ge(001), with zero-point terms added and the lowest of our mechanisms for each, r²SCAN+rVV10 was off by 0.33 eV on average (98% of their mean size), and too low in each. On the same structures the error was 0.26 eV (77%) in HSE06-D3(BJ), 0.21 eV (62%) in rev-vdW-DF2, 0.19 eV (57%) in RPBE. An apparent activation energy of sticking is only a rough measure of the saddle's energy from the gas. These checks, and any counts of repeated searches, are from calculations in our DFT code, another code. On our DFT code's structures for 81 cases, VASP's barriers and energies differed from that code's by a mean 0.016 eV in r²SCAN+rVV10 (1.4% of their mean size), by 0.009 eV or less in HSE06-D3(BJ) and RPBE (under 1%), and by 0.031 eV in rev-vdW-DF2 (3%). In the 38 quickest of 64 cases that were repeated whole, r²SCAN+rVV10's values differed by a median 0.013 eV (1%). But three of those searches ended with another path or site, and had values up to fourfold, or 1.5 eV, apart. RPBE has no dispersion term, so can put a state that dispersion binds, as it does a large adsorbed molecule, far too high. The methods' agreement is therefore also counted without it. A value “on a cluster” is a hybrid's on the slab, corrected to the named method on a cluster that is cut from it, and so isn't independent of that hybrid's."], "members": [{"member": "(001)-2×1, at the two atoms of one dimer (bare Si and bare Si)", "r²SCAN+rVV10": -2.7, "HSE06-D3(BJ)": -2.84, "rev-vdW-DF2": -2.49, "RPBE": -1.78, "ωB97M-V on a cluster": -2.8}, {"member": "(110), at two bonded surface atoms (bare Si and bare Si)", "r²SCAN+rVV10": -2.67, "HSE06-D3(BJ)": -2.78, "rev-vdW-DF2": -2.44, "RPBE": -1.78}], "agreement": {"margin": 0.03, "all methods but RPBE and ωB97M-V on a cluster": {"on_each_member's_sign": {"agree": 2, "disagree": 0}, "on_each_pair's_order": {"agree": 0, "disagree": 0, "too_close_to_tell": 1}}, "all methods": {"on_each_member's_sign": {"agree": 2, "disagree": 0}, "on_each_pair's_order": {"agree": 0, "disagree": 0, "too_close_to_tell": 1}}, "HSE06-D3(BJ) against r²SCAN+rVV10": {"on_each_member's_sign": {"agree": 2, "disagree": 0}, "on_each_pair's_order": {"agree": 0, "disagree": 0, "too_close_to_tell": 1}, "mean_difference": -0.125, "mean_absolute_difference_as_percent_of_the_mean_size": 4.7, "mean_absolute_difference_in_changes_between_members_as_percent_of_their_mean_size": 100.0}, "rev-vdW-DF2 against r²SCAN+rVV10": {"on_each_member's_sign": {"agree": 2, "disagree": 0}, "on_each_pair's_order": {"agree": 0, "disagree": 0, "too_close_to_tell": 1}, "mean_difference": 0.22, "mean_absolute_difference_as_percent_of_the_mean_size": 8.2, "mean_absolute_difference_in_changes_between_members_as_percent_of_their_mean_size": 66.7}, "RPBE against r²SCAN+rVV10": {"on_each_member's_sign": {"agree": 2, "disagree": 0}, "on_each_pair's_order": {"agree": 0, "disagree": 0, "too_close_to_tell": 1}, "mean_difference": 0.905, "mean_absolute_difference_as_percent_of_the_mean_size": 33.7, "mean_absolute_difference_in_changes_between_members_as_percent_of_their_mean_size": 100.0}}}]}